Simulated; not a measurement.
{"step": "SiFI2* → SiFI* + I*", "face": "Ti₅Si₃(0001)", "about": "Part of a network of reactions for the thermal atomic layer deposition of Ti5Si3 on itself. The slab was cut from the crystal at rev-vdW-DF2's lattice (a = 7.444, c = 5.105 Å), and is 7.7 Å thick, with its lowest 53% of atoms held and Si and Ti outermost. In rev-vdW-DF2 it had the lowest surface energy of 13 endings of 3 low-index faces that aren't polar, each in its smallest cell, at chemical potentials midway between those of the film's equilibria with its two neighbouring solids. It's a magnet in rev-vdW-DF2, with up to 0.3 μB on an atom, and the learned potentials that proposed its structures take no spin. In rev-vdW-DF2's tests of this slab with Cl, CO and an adatom, a finer k-mesh than the energies' moved an energy of adsorption by up to 0.005 eV (0.2%), and more held layers by 0.08 eV (3.8%), where the percentages are of those energies' mean size. The moments lie in the slab's held underside, and the calculated crystal has none. They vary by a few μB a cell with the method and the k-mesh, at little cost in energy. r²SCAN+rVV10 would make the clean slab a stronger magnet, and 10 meV an atom lower than without spin, but that state isn't used.", "method": "Plane-wave PAW DFT in our DFT code. rev-vdW-DF2 made the structures and vibrations, from starts that learned potentials proposed, and r²SCAN+rVV10, optB88-vdW and RPBE are single points on those structures. optB88-vdW is close kin to rev-vdW-DF2, so their agreement shows little, and RPBE has no dispersion, so it binds large fragments too weakly. A star marks what is adsorbed. Each fragment is alone in its cell on a clean face, where a film that grows is crowded and rough. Energies are electronic, with no zero-point energy unless they say so. The slab is Ti54Si36, with its lowest 48 atoms held, in a cell of 1.44 nm² by 25 Å, with a dipole correction. Its k-mesh is 2×2 shifted for structures and 3×3 shifted for energies, which are extrapolated from a Gaussian smearing of 0.2 eV. Each energy had a search for lower electronic states. rev-vdW-DF2's also tested for a magnet, and the other methods have spin only where it found one. Wavenumbers are with the slab held still, so by the reduced mass the stretch of a bond to one of its atoms is too low, by up to about half where that atom is much the lighter. Reactants and products are each at their lowest found, and apart, from runs that aren't among those timed here. Atoms count as bonded within 1.22 times the sum of their covalent radii plus 0.1 Å, and hollows of different stacking aren't told apart.", "search": "The learned potential PET-MAD began 18 scans and 40 guesses with the bonds half made, and refined the lowest, which it also tried at 24 other places. Another learned potential climbed from 32 copies of the lowest tops. A second search began from a low pose of SiFI2* that DFT had relaxed, and DFT also tried pulling that apart. DFT tried 3 of the lowest paths, and a lower one may exist. Moves between sites and conformers are taken to be faster than the step. One calculator jumped between all these structures, which is the likely cause of any warning on its trajectory's energy.", "known_errors": ["Against 15 barriers of small molecules on Ru, Rh, Ir and NiAl, derived from measurements (three are those of functionals that match molecular beams, one of them RPBE), the mean absolute error was 0.41 eV (46% of the mean size) in rev-vdW-DF2, 0.50 (55%) in r²SCAN+rVV10, 0.35 (39%) in optB88-vdW and 0.16 (18%) in RPBE. On average rev-vdW-DF2 put the 7 from the gas 0.56 eV (77%) too low, the 5 splittings on the surface 0.29 eV (31%) too low and the 3 recombinations 0.28 eV (22%) too high. In rev-vdW-DF2, 29 differences between them of over 0.2 eV (0.87 on average) were 58% off, and 86% had the right sign. So rev-vdW-DF2 missed our pass mark (0.2 eV and 25%, with differences under 50% off and 85% right in sign). RPBE met it. Trends between faces are barely tested. No measured case had a halogen, a precursor or a large ligand, or was on Mo or a silicide.", "A random 162 steps were searched again on PET-MAD alone, about three times as hard and from another seed. In rev-vdW-DF2 its top was over 0.1 eV lower (about 14% of a typical barrier) in 24, and that much higher in 11. Only 10 of the lower ones were converged saddles that lead to the products, and those were at most 0.5 eV lower.", "As a test of the program alone, VASP made r²SCAN+rVV10 single points on the same structures for 1099 steps of smaller fragments without spin. Its barriers differed from our DFT code's by a mean 0.004 eV (0.6% of their mean size), and by at most 0.03."], "outcome": "The top is a saddle that was converged on DFT's forces, with a negative curvature along its mode. DFT relaxations from its two sides gave the structures before and after it. Those could stop at 0.05 eV/Å, so either may be a shelf and no true minimum.", "top_above_the_reactants_eV": {"rev-vdW-DF2": 0.63, "r²SCAN+rVV10": 0.69, "optB88-vdW": 0.68, "RPBE": 0.62, "range": "0.07 eV, 11% of their mean size (0.06 eV without RPBE)"}, "reaction_energy_eV": {"rev-vdW-DF2": -1.43, "r²SCAN+rVV10": -1.46, "optB88-vdW": -1.42, "RPBE": -1.26, "range": "0.20 eV, 14% of their mean size (0.04 eV without RPBE)", "signs": "agree"}, "rates": {"about": "By transition-state theory, at kT/h over the highest in free energy of the top and the two sides, with no tunnelling, diffusion or count of equivalent paths. Where two fragments meet, a constant is per site, and is to be multiplied by both coverages. The adsorbate's atoms vibrate harmonically on a rigid slab, with imaginary modes and those under 50 cm⁻¹ raised to that, which understates the entropy of what is loosely bound.", "°C": [200, 300, 400], "forward": {"rev-vdW-DF2_zero_point_change_to_the_top_eV": -0.02, "rev-vdW-DF2_prefactor_over_the_top_at_300_°C_per_s": "3.2e+12", "log10_rate_constant_per_s": {"rev-vdW-DF2": [6.0, 7.1, 7.9], "r²SCAN+rVV10": [5.4, 6.6, 7.5], "optB88-vdW": [5.4, 6.7, 7.6], "RPBE": [6.0, 7.2, 8.0], "range": [0.6, 0.6, 0.5], "range_without_RPBE": [0.6, 0.5, 0.4]}}, "backward": {"rev-vdW-DF2_zero_point_change_to_the_top_eV": -0.01, "rev-vdW-DF2_prefactor_over_the_top_at_300_°C_per_s": "6.0e+12", "log10_rate_constant_per_s": {"rev-vdW-DF2": [-9.1, -5.3, -2.6], "r²SCAN+rVV10": [-9.9, -6.0, -3.2], "optB88-vdW": [-9.6, -5.6, -2.9], "RPBE": [-7.2, -3.7, -1.2], "range": [2.7, 2.3, 2.0], "range_without_RPBE": [0.8, 0.7, 0.6]}}}, "in_rev-vdW-DF2": {"apart": {"SiFI2*": "F to 1 Ti; Si to 3 Ti; I to 1 Ti (×2)", "SiFI*": "F to 1 Ti; Si to 3 Ti; I to 1 Ti", "I*": "I to 3 Ti"}, "along_the_path": {"before": {"eV_against_the_top_on_the_structures_mesh": -0.01, "parting_Si2–I3_Å": 2.77, "bonded": "F to 1 Ti; Si to 3 Si and 3 Ti; I to 1 Ti (×2)"}, "top": {"eV_against_the_top_on_the_structures_mesh": 0.0, "parting_Si2–I3_Å": 3.05, "bonded": "F to 1 Ti; Si to 3 Si and 3 Ti; I to 1 Ti (×2)"}, "after": {"eV_against_the_top_on_the_structures_mesh": -1.23, "parting_Si2–I3_Å": 4.12, "bonded": "F to 1 Ti; Si to 2 Si and 3 Ti; I to 3 Ti; I to 1 Ti"}}, "at_the_top": {"bonds_to_the_slab_Å": {"F1–Ti(s)": [2.32], "Si2–Ti(s)": [2.41, 2.88, 3.15], "Si2–Si(s)": [2.66, 2.71, 2.93], "I3–Ti(s)": [2.75], "I4–Ti(s)": [2.95]}, "own_bonds_Å": {"F1–Si2": 1.72, "Si2–I3": 3.05, "Si2–I4": 2.63}, "bader_charge_e": -0.95, "bader_charges_e": {"F1": -0.87, "Si2": 0.8, "I3": -0.46, "I4": -0.41}, "work_function_eV": {"clean": 4.54, "with_it": 4.6}, "d_band_centre_of_the_bonded_atoms_when_clean_eV": 1.02, "moment_of_the_cell_μB": {"clean": 2.07, "with_it": 1.79}, "largest_move_of_a_slab_atom_Å": 0.3, "wavenumbers_cm-1": "28i 34 41 53 87 107 136 162 189 206 321 596", "structure_Å": "F1 0.00 0.00 2.03; Si2 0.13 1.51 1.23; I3 2.73 2.16 2.69; I4 -1.45 2.95 2.78; Ti(s) -0.36 -1.04 -0.02; Ti(s) 0.13 1.76 -1.16; Ti(s) 2.77 2.68 -0.01; Si(s) -2.06 0.87 -0.15; Si(s) 0.48 4.08 -0.14; Si(s) 1.96 0.23 -0.29; Ti(s) -2.03 3.58 -0.04"}}, "doubts": ["Some of these results are doubtful; see the notes after them."], "notes_on_the_results": {"doubts": ["SiFI2* has no spin in r²SCAN+rVV10, which would make the slab a stronger magnet. Its energy includes rev-vdW-DF2's change with spin less the clean slab's, of -0.01 eV.", "SiFI2* had the program's warning on its electronic state: unconfirmed state.", "SiFI* has no spin in r²SCAN+rVV10, which would make the slab a stronger magnet. Its energy includes rev-vdW-DF2's change with spin less the clean slab's, of -0.01 eV.", "SiFI* had the program's warning on its electronic state: unconfirmed state.", "I* has no spin in r²SCAN+rVV10, which would make the slab a stronger magnet. Its energy includes rev-vdW-DF2's change with spin less the clean slab's, of -0.03 eV.", "I* had the program's warning on its electronic state: unconfirmed state.", "The top has no spin in r²SCAN+rVV10, which would make the slab a stronger magnet. Its energy includes rev-vdW-DF2's change with spin less the clean slab's, of -0.03 eV.", "The top had the program's warning on its electronic state: unconfirmed state."]}, "run_times": ["a search for a fragment's poses with the learned potential PET-MAD (94 atoms): 475 s on 16 vCPUs (AMD EPYC).", "a search for a step's saddles with the learned potential PET-MAD, 2 runs (94 atoms): 756 to 1,664 s each on 16 vCPUs (Intel Xeon).", "rev-vdW-DF2 search for a saddle and its ends in our DFT code, with the learned potential PET-MAD choosing the steps, 4 runs (94 atoms): 1,804 to 12,095 s each on 16 vCPUs (AMD EPYC, Intel Xeon).", "rev-vdW-DF2 relaxation of a slab in our DFT code (90 atoms): 360 s on 16 vCPUs (AMD EPYC).", "rev-vdW-DF2 single point on a slab in our DFT code, with a search for lower electronic states, 5 runs (90 to 94 atoms): 38 to 9,352 s each on 16 vCPUs (AMD EPYC, Intel Xeon).", "r²SCAN+rVV10 single point on a slab in our DFT code, with a search for lower electronic states, 2 runs (90 to 94 atoms): 228 to 334 s each on 16 vCPUs (AMD EPYC, Intel Xeon).", "optB88-vdW single point on a slab in our DFT code, with a search for lower electronic states, 2 runs (90 to 94 atoms): 889 to 2,545 s each on 16 vCPUs (AMD EPYC, Intel Xeon).", "RPBE single point on a slab in our DFT code, with a search for lower electronic states, 2 runs (90 to 94 atoms): 1,175 to 2,575 s each on 16 vCPUs (AMD EPYC, Intel Xeon).", "searches for saddles and their ends with a learned potential, and not DFT (94 atoms): 31 s on one shared H100.", "rev-vdW-DF2 force constants of an adsorbate by finite differences in our DFT code (94 atoms): 1,450 s on 16 vCPUs (Intel Xeon)."]}